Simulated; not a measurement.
{"formula": "AgCu4(AsO4)3", "space_group": "C2/c", "property": "lattice thermal conductivity", "of": {"temperature_K": 300}, "method": {"name": "the phonons' Boltzmann equation with three-phonon, four-phonon and isotope scattering but none by spins, and wave-like tunnelling between branches, on forces from r²SCAN", "program": "The DFT code, phono3py 4.13 and FourPhonon 1.3, with our own scripts for the force constants", "known_error": "In our test of r²SCAN near 300 K on 44 crystals that are bonded in three dimensions, it lay typically 13% above single crystals' measured values and 50% above polycrystals', and one in ten was off by a factor of 2. None of those was a metal or a magnet, or held hydrogen."}, "notes": ["The conductivity is a mean over directions, for the perfect lattice as it is at 0 K, whether or not that survives to this temperature.", "The force constants were fitted to the forces in 36 randomly displaced supercells, with Born charges found by perturbation theory with PBEsol+U, on the crystal as relaxed in that, with a U of 7 eV on Cu.", "The forces are those of the antiferromagnetic state that was calculated, at 0 K. Heat that the spins carry is left out, and so is their scattering of phonons. That scattering would lower the lattice's part, above all where the spins are disordered. In our test at 300 K, MnF₂, MnO and MnTe, and NiO and Fe₂O₃ with a U, came out at 0.7 to 1.4 times their measured conductivities, but Cr₂O₃ at 3.4 times.", "The strongest bonds set the cubic forces' share, which says little of a loosely held atom.", "The carriers' medians are weighted by the heat that each mode carries, and that of the free path needn't be the product of the other two. These medians follow whichever modes still carry the heat, so more scattering can raise them.", "The carriers' speed along a direction is only its part that way, and the figures that name no direction are of the mean.", "Branches are counted from the lowest at each wavevector.", "The phonons' mesh has 126 wavevectors, and a listed mode's share of the heat is that of all its equivalent wavevectors together. The modes nearest Γ also stand for the longer waves that the mesh misses, so their shares, and those of the lowest frequencies, depend on the mesh. The four-phonon rates are sampled at random, so the lifetime and share of a mode that is scattered mostly that way can be far off.", "Tunnelling between branches is in the conductivity, and is left out of the shares of the heat and of the medians.", "An element's sites are numbered in the order in which the structure lists them.", "The heat capacity and the diffusivity too are the vibrations' alone.", "Wavevectors q are in the reciprocal axes of the conventional cell.", "The remaining notes are on the crystal's structure and ground state.", "r²SCAN can choose the wrong magnetic order, or give one to a crystal that really has none."], "caution": "The crystal's structure or ground state is in some doubt; see the notes after the results.", "structure": {"cell": {"a": 12.092, "b": 12.411, "c": 7.36, "beta": 118.47}, "sites": [["Ag", "4e", 0, 0.0111, 0.25], ["Cu", "4e", 0, 0.4949, 0.25], ["Cu", "4e", 0, 0.7351, 0.25], ["Cu", "8f", 0.221, 0.1569, 0.6391], ["As", "4e", 0, 0.2756, 0.25], ["As", "8f", 0.2276, 0.1188, 0.1198], ["O", "8f", 0.0446, 0.202, 0.4649], ["O", "8f", 0.1034, 0.3767, 0.2596], ["O", "8f", 0.1171, 0.3886, 0.8249], ["O", "8f", 0.145, 0.1682, 0.8769], ["O", "8f", 0.1692, 0.005, 0.6185], ["O", "8f", 0.2218, 0.1936, 0.3064]], "relaxed_in": "r²SCAN", "starting_structure": "a measured one from the Crystallography Open Database"}, "values": {"conductivity_W_per_m_K": 1.7, "conductivity_by_axis_W_per_m_K": {"a": 1.9, "b": 1.9, "c": 0.94}, "principal_conductivities_W_per_m_K": [0.93, 1.9, 2.3], "isotopically_pure_conductivity_W_per_m_K": 1.7, "conductivity_in_100_nm_grains_W_per_m_K": 1.5, "conductivity_by_axis_within_one_100_nm_grain_W_per_m_K": {"a": 1.6, "b": 1.7, "c": 0.77}, "frequency_below_which_heat_is_carried_in_100_nm_grains_cm-1": {"50%": 51, "90%": 244}, "percent_of_heat_by_the_lowest_three_branches_in_100_nm_grains": 51, "lattice_thermal_diffusivity_mm2_per_s": 0.66, "isochoric_heat_capacity_MJ_per_m3_K": 2.58, "heat_carriers": {"median_free_path_nm": 17, "median_speed_km_per_s": 2.2, "median_lifetime_ps": 5.5, "percent_of_heat_capacity_that_carries_half_the_heat": 0.37}, "heat_carriers_along_the_best_direction": {"median_speed_km_per_s": 1.9, "median_lifetime_ps": 5.6, "percent_of_heat_capacity_that_carries_half_the_heat": 0.21}, "heat_carriers_along_the_worst_direction": {"median_speed_km_per_s": 1.4, "median_lifetime_ps": 9.3, "percent_of_heat_capacity_that_carries_half_the_heat": 0.17}, "frequency_below_which_heat_is_carried_cm-1": {"50%": 40, "90%": 218}, "percent_of_heat_by_frequency_cm-1": {"0 to 50": 60, "50 to 100": 15, "100 to 150": 8, "150 to 200": 6, "200 to 250": 4, "250 to 300": 3, "over 300": 4}, "percent_of_heat_by_branch": {"1": 21, "2": 28, "3": 12, "4": 1, "5": 6, "6": 1, "7 to 120": 31}, "modes_that_carry_the_most_heat": [{"branch": 2, "at": "q = (1/3, 0, −1/7)", "equivalent_wavevectors": 2, "frequency_cm-1": 28, "speed_km_per_s": 2.9, "lifetime_ps": 40, "percent_of_heat": 8.2}, {"branch": 3, "at": "q = (0, 0, 1/7)", "equivalent_wavevectors": 2, "frequency_cm-1": 32, "speed_km_per_s": 4.4, "lifetime_ps": 20, "percent_of_heat": 7.3}, {"branch": 2, "at": "q = (0, 1/3, 0)", "equivalent_wavevectors": 2, "frequency_cm-1": 27, "speed_km_per_s": 2.8, "lifetime_ps": 19, "percent_of_heat": 3.7}, {"branch": 2, "at": "q = (0, 1/3, 1/7)", "equivalent_wavevectors": 4, "frequency_cm-1": 33, "speed_km_per_s": 2.8, "lifetime_ps": 11, "percent_of_heat": 3.3}, {"branch": 5, "at": "q = (0, 1/3, 0)", "equivalent_wavevectors": 2, "frequency_cm-1": 59, "speed_km_per_s": 5.1, "lifetime_ps": 4.9, "percent_of_heat": 3.2}, {"branch": 1, "at": "q = (0, 1/3, 0)", "equivalent_wavevectors": 2, "frequency_cm-1": 17, "speed_km_per_s": 1.9, "lifetime_ps": 33, "percent_of_heat": 2.9}, {"branch": 2, "at": "q = (1/3, 0, 0)", "equivalent_wavevectors": 2, "frequency_cm-1": 31, "speed_km_per_s": 2.7, "lifetime_ps": 15, "percent_of_heat": 2.6}, {"branch": 3, "at": "q = (1/3, 0, −1/7)", "equivalent_wavevectors": 2, "frequency_cm-1": 46, "speed_km_per_s": 4.9, "lifetime_ps": 4.3, "percent_of_heat": 2.5}], "heat_capacity_weighted_anharmonic_linewidth_percent_of_frequency": 3.8, "cubic_forces_at_classical_thermal_displacements_percent_of_harmonic": 17, "four_phonon_percent_of_heat_carrying_phonons_scattering": 15, "tunnelling_percent_of_conductivity": 37}, "ground_state": {"method": "r²SCAN", "program": "dft", "energy_above_hull_meV_per_atom": 0, "magnetic_order": "antiferromagnetic"}, "notes_on_the_results": {"notes": ["The direction of the lowest principal value lies 2° from c.", "The conductivity would be 14% higher without four-phonon scattering, and unchanged in the relaxation-time approximation.", "Our own correction for the longest sound waves, which phono3py's mesh samples poorly, gives 13% of the conductivity.", "The grains' walls are taken to scatter every phonon. The conductivity in grains includes 0.63 W/(m K) of tunnelling, which was calculated again with the walls' scattering added to the modes' widths. The values by axis within one grain include tunnelling.", "Tunnelling isn't calculated again for the mean values without four-phonon scattering and with one isotope of each element, but is held at 0.63 W/(m K).", "By the fitted force constants, the lowest optical mode at Γ is 50 cm⁻¹, with 85% of its kinetic energy on Ag; and the lowest mode of the waves that double the cell, at q = (1/2, 1/2, 0), is 37 cm⁻¹, moving the atoms mostly along c, with 47% of its kinetic energy on Ag, 19% on Cu (12% on Cu3), 17% on As (12% on As2) and 16% on O. Under 40 cm⁻¹ the fit can be off by tens of cm⁻¹, and can hide a weak instability. A mode can be low because its atoms are heavy, so these shares needn't show which atom is held most loosely.", "A separate calculation of its harmonic spectrum, by frozen waves, found no imaginary mode at its own wavevectors.", "The remaining notes are on the crystal's structure and ground state.", "Without a U, the gap in r²SCAN of a compound with moments on an open d shell can be several times too narrow."]}, "run_times": {"this_property": ["Drawing of randomly displaced supercells: 11 s on 4 vCPUs (Intel Xeon).", "r²SCAN single point, 38 runs (spin-polarised): from 84 s (320 atoms, 1 k-point) to 6.6 min (400 atoms, 2 k-points) on 16 vCPUs, summing to 2.2 h.", "r²SCAN single point, 2 runs (400 atoms, 2×2×2 k-mesh, spin-polarised): 8.5 to 15 min each on 32 vCPUs (Intel Xeon).", "PBEsol+U single point, 4 runs (80 atoms, spin-polarised): from 21 s (12 k-points) to 65 s (48 k-points) on 16 vCPUs (AMD EPYC), summing to 2.7 min.", "PBEsol+U search for the lowest filling of the orbitals (80 atoms, 4 k-points, spin-polarised, light settings): 3.2 min on 16 vCPUs (AMD EPYC).", "PBEsol+U relaxation, 2 runs (80 atoms, spin-polarised): 42 s (24 k-points, 2 steps) and 50 s (12 k-points, 6 steps) on 16 vCPUs (AMD EPYC).", "PBEsol+U single point with band energies, 2 runs (80 atoms, 40 k-points, spin-polarised): 2.2 min (bands at 30 k-points) and 4.5 min (bands at 78 k-points) on 16 vCPUs (AMD EPYC).", "PBEsol+U DFPT permittivity and Born charges with their ground state (80 atoms, 36 k-points, further k-points of its own for the field's response, spin-polarised): 28 min on 16 vCPUs (AMD EPYC).", "phono3py and FourPhonon, phonon Boltzmann transport with three-phonon scattering and randomly sampled four-phonon processes, after a fit of force constants to given forces (40 atoms, 126 three-phonon q-points): 19 min on 16 vCPUs (Intel Xeon).", "Together these used 64 vCPU-hours."]}}